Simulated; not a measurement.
{"formula": "ZrTiCo11", "space_group": "Imm2", "property": "electric field gradients and quadrupole couplings", "method": {"name": "r²SCAN", "program": "dft", "known_error": "In our tests on 74 crystals, none a known magnet or with a U, 83 quadrupole couplings lay typically 10% from the measured ones, but small ones can be far off, and in four salts with nearly degenerate d orbitals Fe's Mössbauer splittings were mostly 1.6 to 3 times too large."}, "notes": ["The gradients are for atoms at rest. Vzz is the tensor's principal value of largest size. A coupling is the size of eQVzz/h, for the isotope's tabulated quadrupole moment Q (Stone, IAEA, INDC(NDS)-0833, 2021). A site's number counts its element's sites in the structure's order.", "The gradients are those of the magnetic state, whose order, uneven filling of the orbitals or slight distortion can give a site a gradient or an asymmetry that the structure's symmetry forbids. Where it makes a site's atoms differ, the largest is given. An NQR line leaves out the hyperfine field of that order, which would split it.", "The remaining notes are on the crystal's structure and ground state.", "r²SCAN puts the magnetic metals Cr, Fe and Co too low in energy beside many of their compounds, so one that has been made can seem unstable, most of all where that element is among its competing phases.", "r²SCAN can give a metal moments that are too large, or that the real one lacks, and can choose the wrong order."], "caution": "Some of these results are doubtful; see the notes after them.", "values": {"sites": {"Zr": {"Vzz_1e21_V_per_m2": -1.46, "asymmetry": 0.26, "isotope": "91Zr", "quadrupole_coupling_size_MHz": 6.23, "highest_NQR_line_MHz": 1.85}, "Ti": {"Vzz_1e21_V_per_m2": -2.54, "asymmetry": 0.56, "isotope": "49Ti", "quadrupole_coupling_size_MHz": 15.1, "highest_NQR_line_MHz": 3.14}, "Co1": {"Vzz_1e21_V_per_m2": 3.58, "asymmetry": 0.35, "Vzz_axis": "along c (towards a neighbouring Ti)", "isotope": "59Co", "quadrupole_coupling_size_MHz": 36.4, "highest_NQR_line_MHz": 7.7}, "Co2": {"Vzz_1e21_V_per_m2": -3.18, "asymmetry": 0.79, "Vzz_axis": "along b", "isotope": "59Co", "quadrupole_coupling_size_MHz": 32.3, "highest_NQR_line_MHz": 6.45}, "Co3": {"Vzz_1e21_V_per_m2": 2.74, "asymmetry": 0.87, "Vzz_axis": "along c", "isotope": "59Co", "quadrupole_coupling_size_MHz": 27.9, "highest_NQR_line_MHz": 5.49}, "Co4": {"Vzz_1e21_V_per_m2": -4.57, "asymmetry": 0.32, "Vzz_axis": "along c", "isotope": "59Co", "quadrupole_coupling_size_MHz": 46.4, "highest_NQR_line_MHz": 9.83}, "Co5": {"Vzz_1e21_V_per_m2": 4.16, "asymmetry": 0.62, "Vzz_axis": "towards a neighbouring Co", "isotope": "59Co", "quadrupole_coupling_size_MHz": 42.3, "highest_NQR_line_MHz": 8.69}, "Co6": {"Vzz_1e21_V_per_m2": -6.4, "asymmetry": 0.79, "Vzz_axis": "at 22° to its shortest bond (to Co)", "isotope": "59Co", "quadrupole_coupling_size_MHz": 65.0, "highest_NQR_line_MHz": 13.0}}}, "structure": {"cell": {"a": 4.61, "b": 8.248, "c": 8.26}, "sites": [["Zr", "2a", 0, 0, 0], ["Ti", "2a", 0, 0, 0.3735], ["Co", "2a", 0, 0, 0.662], ["Co", "2b", 0, 0.5, 0.286], ["Co", "2b", 0, 0.5, 0.7226], ["Co", "4d", 0, 0.2819, 0.5095], ["Co", "4d", 0, 0.3566, 0.0092], ["Co", "8e", 0.2482, 0.2461, 0.7554]], "relaxed_in": "r²SCAN", "starting_structure": "a calculated one, made by putting other elements into a structure from the Materials Project or the Crystallography Open Database and relaxing it with the learned potential PET-OMat"}, "ground_state": {"method": "r²SCAN", "program": "dft", "energy_above_hull_meV_per_atom": 26, "magnetic_order": "ferromagnetic"}, "notes_on_the_results": {"notes": ["By Löwdin's projections, Co4's d orbitals hold 7.77 electrons, and dxy + dx²−y² − (dxz + dyz)/2 − dz² is +0.01, with z along the axis of Vzz; Co5's d orbitals hold 7.73 electrons, and dxy + dx²−y² − (dxz + dyz)/2 − dz² is +0.09, with z along the axis of Vzz; Co6's d orbitals hold 7.74 electrons, and dxy + dx²−y² − (dxz + dyz)/2 − dz² is −0.10, with z along the axis of Vzz. These counts move charge from anions to cations, so they compare only between sites with like neighbours, and to about 0.03 electron. A positive imbalance makes Vzz more positive, but uneven p orbitals, which aren't counted, often outweigh it.", "At Zr and Ti, a coarser mesh of k-points may change the gradient by up to a quarter, or by 0.04 × 10²¹ V/m² where it is small.", "Where the asymmetry is near 1, Vzz's sign and axis say little."]}, "run_times": {"this_property": ["r²SCAN single point with electric field gradients, 2 runs (13 atoms, spin-polarised): 1.8 min (540 k-points) and 3.4 min (1,215 k-points) on 16 vCPUs (AMD EPYC).", "r²SCAN single point (13 atoms, 540 k-points, spin-polarised): 2.1 min on 16 vCPUs (AMD EPYC).", "Together these used 1.9 vCPU-hours."]}}